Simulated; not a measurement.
{"formula": "Eu3Pt7B2", "space_group": "R-3m", "property": "magnetic moments under pressure", "method": {"name": "r²SCAN, from cells of slightly less and more volume with the shape and atoms relaxed, at 0 K", "program": "dft", "known_error": "In our tests of r²SCAN on three strongly magnetic metals, the net moment's fall with pressure was within 12% of the measured one in two of them, but three times too small in YFe₂, and in 29 crystals whose d ln m/d ln V was 1 or more, another meta-GGA found no magnetic order in half, and typically differed by a factor of two in the rest."}, "notes": ["The values leave out spin–orbit coupling.", "The remaining notes are on the crystal's structure and ground state.", "r²SCAN puts Eu's filled 4f levels too high, which narrows the gap of a compound of divalent Eu or closes it, and its volume can be 5% too small.", "r²SCAN can choose the wrong magnetic order in a metal."], "caution": "The crystal's structure or ground state is in some doubt; see the notes after the results.", "structure": {"cell": {"a": 5.549, "c": 22.975}, "sites": [["Eu", "3a", 0, 0, 0], ["Eu", "6c", 0, 0, 0.1439], ["Pt", "3b", 0, 0, 0.5], ["Pt", "18h", 0.1655, 0.8345, 0.3988], ["B", "6c", 0, 0, 0.3311]], "relaxed_in": "r²SCAN", "starting_structure": "a measured one from the Crystallography Open Database"}, "values": {"log_moment_slope_with_log_volume": 0.06, "hydrostatic_bulk_modulus_GPa": 153}, "ground_state": {"method": "r²SCAN", "program": "dft", "energy_above_hull_meV_per_atom": 0, "magnetic_order": "ferromagnetic"}, "notes_on_the_results": {"notes": ["With 2% less and more volume (steps of 0.02 in ln V), and the shape and atoms relaxed, in the same magnetic order, the pressure changes by +3.23 and −2.90 GPa, which is a bulk modulus of 153 GPa. Each 1% of volume changes a by 0.33% and c by 0.35%.", "The integral of the spin density's size, which is 1.78 μB per atom, changes by −0.13% when squeezed and by +0.13% when stretched, so d ln m/d ln V is 0.06. The net moment changes by −0.016 and +0.015 μB per formula unit.", "The remaining notes are on the crystal's structure and ground state.", "Spin–orbit coupling takes the ground state's density of states at the Fermi level from 0.56 to 1.15 per eV per atom. So large a change may come from a sharp peak, and is then unreliable."]}, "run_times": {"this_property": ["r²SCAN relaxation in a fixed cell, 5 runs (12 atoms, 500 k-points, spin-polarised): from 25 s (2 steps) to 45 s (4 steps) on 16 vCPUs (AMD EPYC), summing to 2.9 min."]}}